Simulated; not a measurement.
{"formula": "K2Sn(NH2)6", "space_group": "R-3", "property": "Bader charges", "method": {"name": "r²SCAN, with Bader's analysis of the density", "program": "our DFT code", "known_error": "In our tests on over 100 crystals, our DFT code's and VASP's mean charges of an element differed by 0.01 e in the median, and by about 0.3 e at most, in perchlorates, where our DFT code's match a calculation with all the electrons."}, "notes": ["A Bader charge is not an oxidation state: in a salt it's usually smaller, and in an alloy it also counts how the atoms share the space.", "Our own script averages the atoms' charges, and gives any maximum of the density on a bond between two like atoms of a non-metal or metalloid to those atoms.", "The values leave out spin–orbit coupling.", "The remaining notes are on the crystal's structure and ground state.", "The gap in r²SCAN is typically 20 to 30% too narrow, by our tests."], "values": {"mean_charges_e": {"K": 0.84, "Sn": 2.27, "N": -1.3, "H": 0.32}, "mean_basin_volumes_Å3": {"K": 21.1, "Sn": 11.5, "N": 18.1, "H": 5.1}}, "structure": {"cell": {"a": 6.317, "c": 20.026}, "sites": [["K", "6c", 0, 0, 0.178], ["Sn", "3a", 0, 0, 0], ["N", "18f", 0.003, 0.2795, 0.0657], ["H", "18f", 0.0421, 0.7636, 0.2957], ["H", "18f", 0.0692, 0.5534, 0.2584]], "relaxed_in": "r²SCAN", "starting_structure": "a calculated one from the Materials Project"}, "ground_state": {"method": "r²SCAN", "program": "our DFT code", "energy_above_hull_meV_per_atom": 0, "magnetic_order": "none"}, "notes_on_the_results": {"notes": ["The basins leave out 3% of the cell, where the density is under 0.001 electrons per bohr³."]}, "run_times": {"this_property": ["Our DFT code, r²SCAN single point with Bader charges (21 atoms, 196 k-points): 8 s on 16 vCPUs (AMD EPYC)."]}}